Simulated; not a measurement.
{"formula": "FrK2Au3Sb2", "space_group": "R-3m", "property": "spin–orbit splittings at the band edges", "method": {"name": "r²SCAN with spin–orbit coupling", "program": "dft", "known_error": "In our tests on 11 semiconductors with no atom heavier than tellurium, r²SCAN's split-off energies were typically 5% under the measured ones (in Carrier and Wei, arXiv:cond-mat/0403409), while its gaps are usually too narrow, and its spin splittings have had only one test against measurement (Sakano et al., arXiv:1205.3005)."}, "notes": ["The bands, and so the gap, were made self-consistent with spin–orbit coupling, with no atom moved.", "The crystal has an inversion, which with time reversal keeps every level twofold, so no band's spins are split.", "Coordinates of k are in the reciprocal axes of the conventional cell.", "The remaining notes are on the crystal's structure and ground state.", "Nearly all the compounds of Fr from which the hull is built are copies of like elements' compounds, so a missing competing phase is likelier than usual.", "Without spin–orbit coupling, a narrow gap in r²SCAN+rVV10 of a compound of Sb, Te, Hg or Tl can be too wide as well as too narrow.", "With spin–orbit coupling a gap in r²SCAN+rVV10 is usually too narrow, so it needn't be nearer the real one than the gap without."], "structure": {"cell": {"a": 6.34, "c": 21.789}, "sites": [["Fr", "3a", 0, 0, 0], ["K", "6c", 0, 0, 0.4205], ["Au", "9d", 0.5, 0, 0.5], ["Sb", "6c", 0, 0, 0.2557]], "relaxed_in": "r²SCAN+rVV10", "starting_structure": "a guess, made by putting other elements into another crystal's structure, with its cell estimated from like compounds, by learned potentials and a fit to DFT's volumes"}, "values": {"r²SCAN_gap_without_the_coupling_eV": 1.11, "r²SCAN_gap_with_the_coupling_eV": 1.01, "valence_top_at": "zone-boundary point k = (0, 0, 1.5)", "conduction_bottom_at": "zone-boundary point k = (0, 0, 1.5)", "valence_spin_splitting_meV": 0, "valence_spin_splitting_coefficient_α_eV_Å": 0, "conduction_spin_splitting_meV": 0, "conduction_spin_splitting_coefficient_α_eV_Å": 0}, "ground_state": {"method": "r²SCAN+rVV10", "program": "dft", "energy_above_hull_meV_per_atom": 0, "magnetic_order": "none"}, "notes_on_the_results": {"notes": ["Without the coupling, neither edge is a threefold level that lies clear of the other bands, so no split-off energy is given."]}, "run_times": {"this_property": ["r²SCAN single point, 2 runs (8 atoms): 9 s (50 k-points) and 30 s (196 k-points) on 4 vCPUs.", "r²SCAN single point with band energies, 3 runs (8 atoms, 50 k-points): from 11 s (bands at 35 k-points) to 19 s (bands at 49 k-points) on 4 vCPUs (AMD EPYC), summing to 43 s.", "r²SCAN+SOC single point with band energies (8 atoms, 50 k-points, with a search for the band edges over many further k-points): 1.8 min on 16 vCPUs (AMD EPYC).", "Together these used 34 vCPU-minutes."]}}